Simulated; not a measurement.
{"material": "amorphous SiO₂/largely crystalline HfO₂ with an oxide layer of 75% Y and 25% Nb", "family": "dipole layers between amorphous silica and largely crystalline hafnia", "design": {"dopant": "Nb", "codopant": "Y", "share": 75}, "added_cations_1e14_per_cm2": {"Nb": 1.81, "Y": 5.44}, "method": "Learned potentials made this structure. NEP89 quenched the two films, and PET-MAD relaxed them, and then, with every mass set to 25 u, melted the middle of the stack at 5000 K, held it at 3200 K for 4.5 ps, cooled it to 1400 K in 9 ps and then to 100 K, and relaxed it. r²SCAN at 500 eV (PAW, Γ point, dipole correction) then relaxed it for up to 12 steps, towards 0.12 eV/Å. Atoms tagged 0 stayed where the potentials put them, and those tagged 2 moved as one body. The undoped stacks' and crystalline oxides' values were calculated beforehand in the DFT code, with the same PAW files. A threshold shift is the vacuum step of a blank, which is the same stack with a layer of HfO₂, less this stack's.", "check_against_measurements": "This method missed its check: for six elements, differences between mean shifts were 0.32 V off, where 0.25 was allowed and predicting no change gives 0.44. That supports a large change's direction, and not its size. The other quantities are unchecked. No measured shift was compared for Nb. Measured with Y alone, in other stacks: −0.14 V for 0.1 nm of its oxide, and −0.22 V for 0.7 nm (Zheng et al., IEEE Transactions on Electron Devices, 2022).", "limits": "There is no silicon channel, gate metal or fixed charge, and the layer was put at the interface by hand. The potentials have no explicit long-range electrostatics. PET-MAD's energies favour large dipoles more than r²SCAN's do, so it probably exaggerates differences between layers. The slab's free faces can set its gap. The melt's height is fixed by an assumed volume for each oxide, which the added thickness mostly repeats.", "note": "This is one small glass. Its step scatters from glass to glass by 0.6 to 1.2 V, depending on the layer, so only the mean of many is a prediction. A state's shares are as the DFT code divides it among the atoms, and another division would give other shares.", "zero_of_the_shifts": "The blank only adds HfO₂ to HfO₂, which should shift nothing, yet its vacuum step lies 0.26 ± 0.05 V from that of the stack with no layer, for an unknown cause. So the zero of these shifts is unsure by about that much, and those from the blank were mostly more negative than the measured ones.", "threshold_shift_of_all_cells_V": {"mean": -0.374, "standard_error": 0.071, "cells": 128, "mean_from_the_stack_with_no_layer": -0.109}, "r2SCAN": {"vacuum_step_hafnia_less_silica_eV": -1.181, "slab_gap_eV": 3.409, "highest_filled_state_shares": {"O": 0.95, "Si": 0.0, "Hf": 0.05, "Y": 0.0, "Nb": 0.0}, "lowest_empty_state_shares": {"O": 0.34, "Si": 0.01, "Hf": 0.04, "Y": 0.05, "Nb": 0.56}, "threshold_shift_V": -0.66, "largest_force_left_eV_per_angstrom": 0.252, "dopants": {"Nb": {"effective_coordination_number": 4.67, "oxygen_bond_angstrom": 1.947, "share_of_its_oxygens_on_Si": 0.18, "share_of_its_oxygens_on_Hf": 0.82}, "Y": {"effective_coordination_number": 4.99, "oxygen_bond_angstrom": 2.263, "share_of_its_oxygens_on_Si": 0.58, "share_of_its_oxygens_on_Hf": 0.5}}, "Si_O_Si_bridges": 40, "oxygens_on_one_Si": 16, "O_O_bonds": 0}, "structure_from_the_learned_potentials": {"cell_angstrom": [10.5, 10.5, 30.0], "elements": "O Si O Si O O Si Si O Si O Si O O O O Si O O O O Si Si O O O Si O O O O O Si O O O O Si O O O O Si O O Si Si Si O O O Si O O Si O O O O O O Si Si O O O O O Si Si Si Si O Hf O O Hf O O O Hf Hf O O O Hf O Hf O Hf O O Hf O O O O Hf O O O O O Hf Hf O O Hf Hf O O Hf Hf O Hf O O Hf O O O O O O O O Hf O Hf O Hf O O O O O O Hf O O O Hf Hf Hf O O Y Y O O O O O O O Y O O Y O Y Nb O O Y Nb", "tags": "0011100001111100010101111001100101010111011010111111001101100000000000111122222221121211112122221211111121212222222221211112222111221212111121111111111111111111111111", "positions_angstrom": [[10.264, 2.8, 5.676], [2.263, 7.018, 7.22], [5.445, 5.194, 12.529], [8.053, 2.009, 11.324], [3.876, 6.823, 11.135], [3.798, 2.827, 8.465], [10.419, 5.594, 7.716], [8.931, 3.667, 6.184], [3.517, 6.931, 6.217], [1.814, 7.162, 15.469], [5.274, 1.762, 10.163], [3.971, 2.66, 10.028], [3.704, 7.741, 19.841], [5.11, 9.731, 10.945], [2.628, 7.058, 8.801], [5.298, 7.05, 8.041], [6.586, 6.3, 8.633], [0.073, 1.172, 14.642], [7.691, 7.498, 8.698], [8.826, 6.514, 10.823], [1.378, 5.684, 7.037], [9.469, 2.3, 14.232], [6.749, 8.091, 14.173], [9.125, 2.529, 10.194], [8.79, 1.894, 12.802], [4.754, 1.205, 6.524], [3.985, 2.627, 6.861], [7.412, 0.632, 10.706], [1.333, 2.727, 12.631], [5.816, 10.239, 8.494], [1.142, 0.468, 6.306], [7.464, 7.582, 12.806], [9.658, 3.0, 8.746], [0.715, 0.354, 11.231], [2.437, 2.69, 6.312], [2.707, 0.379, 12.893], [10.167, 6.987, 8.492], [8.61, 6.494, 12.442], [4.042, 4.169, 10.628], [6.388, 6.904, 15.22], [7.506, 3.908, 5.398], [1.887, 8.518, 10.836], [5.913, 0.281, 10.066], [3.308, 9.922, 7.616], [6.394, 3.426, 14.224], [5.055, 7.336, 6.454], [0.706, 9.574, 10.244], [9.084, 7.506, 9.584], [6.136, 5.762, 10.088], [9.982, 3.838, 14.412], [9.729, 8.871, 10.196], [4.875, 5.483, 11.056], [1.452, 8.335, 6.712], [1.031, 9.946, 8.712], [2.359, 6.973, 10.387], [2.743, 1.841, 10.637], [5.306, 8.948, 6.23], [1.47, 5.84, 11.014], [8.035, 5.035, 12.856], [5.923, 6.235, 5.588], [10.247, 4.506, 8.898], [1.723, 9.815, 7.291], [6.281, 4.722, 6.16], [6.855, 5.044, 7.649], [4.933, 3.802, 6.232], [8.547, 2.899, 7.567], [9.44, 5.187, 6.494], [0.447, 2.175, 8.161], [0.943, 2.064, 6.591], [4.836, 10.209, 7.188], [1.838, 1.39, 11.9], [6.681, 4.159, 12.85], [1.745, 1.527, 16.57], [0.689, 3.874, 19.134], [0.628, 6.366, 24.538], [0.622, 8.808, 24.6], [9.377, 2.42, 24.177], [2.373, 6.415, 22.58], [4.123, 6.365, 24.537], [2.374, 1.168, 22.596], [2.373, 7.661, 24.169], [3.57, 1.249, 17.489], [5.838, 10.407, 19.013], [9.374, 9.14, 22.787], [4.181, 2.307, 15.889], [5.876, 2.42, 24.177], [0.65, 0.046, 20.934], [6.02, 6.444, 20.511], [5.464, 8.954, 13.843], [2.323, 1.143, 20.494], [5.871, 6.419, 22.579], [9.632, 5.195, 18.765], [0.626, 5.002, 23.062], [2.374, 3.886, 22.78], [7.625, 8.808, 24.602], [0.625, 3.564, 24.596], [8.406, 10.115, 20.21], [9.374, 7.664, 24.17], [4.396, 4.779, 16.948], [4.268, 2.677, 20.714], [8.642, 10.181, 17.351], [7.595, 7.649, 20.064], [7.599, 5.31, 21.0], [9.474, 1.267, 20.468], [4.124, 10.254, 23.078], [0.501, 7.572, 20.078], [9.377, 6.416, 22.583], [3.743, 8.674, 18.036], [7.626, 10.256, 23.08], [5.876, 3.89, 22.782], [7.626, 1.122, 24.555], [2.375, 2.418, 24.178], [0.624, 10.254, 23.078], [9.378, 3.886, 22.778], [7.628, 5.002, 23.059], [0.628, 1.121, 24.554], [4.122, 8.806, 24.598], [9.394, 6.4, 20.35], [4.126, 1.12, 24.553], [2.351, 5.166, 19.043], [5.82, 5.292, 18.947], [0.546, 5.156, 20.943], [4.18, 0.171, 21.046], [5.876, 9.144, 22.79], [7.628, 3.565, 24.592], [5.875, 1.172, 22.596], [5.874, 7.662, 24.169], [1.991, 5.641, 14.821], [5.945, 6.071, 16.964], [4.169, 5.333, 20.937], [4.124, 5.002, 23.061], [2.373, 9.14, 22.787], [7.392, 1.984, 20.498], [9.375, 1.167, 22.597], [0.664, 3.92, 17.047], [7.623, 6.367, 24.533], [2.168, 8.306, 14.38], [2.187, 6.62, 20.479], [0.731, 2.526, 20.646], [8.418, 7.596, 17.492], [4.124, 3.563, 24.594], [7.424, 9.196, 18.752], [4.145, 4.103, 19.227], [10.164, 1.177, 16.769], [9.875, 2.017, 18.581], [7.382, 4.719, 16.725], [2.047, 10.449, 14.954], [6.352, 2.85, 16.204], [2.575, 2.648, 18.772], [5.673, 7.929, 17.925], [5.232, 2.338, 18.433], [0.379, 9.753, 16.381], [2.682, 7.428, 16.852], [3.758, 10.032, 16.479], [8.582, 2.113, 15.698], [2.589, 3.855, 16.027], [10.004, 6.582, 13.204], [6.904, 3.124, 11.608], [0.842, 4.91, 12.862], [2.799, 10.393, 18.886], [3.896, 8.979, 12.414], [9.32, 8.62, 16.253], [8.084, 8.874, 14.891], [0.164, 7.14, 15.943], [9.518, 5.092, 16.373], [5.644, 1.387, 20.318]]}, "structure_after_r2SCAN": {"cell_angstrom": [10.5, 10.5, 30.0], "elements": "O Si O Si O O Si Si O Si O Si O O O O Si O O O O Si Si O O O Si O O O O O Si O O O O Si O O O O Si O O Si Si Si O O O Si O O Si O O O O O O Si Si O O O O O Si Si Si Si O Hf O O Hf O O O Hf Hf O O O Hf O Hf O Hf O O Hf O O O O Hf O O O O O Hf Hf O O Hf Hf O O Hf Hf O Hf O O Hf O O O O O O O O Hf O Hf O Hf O O O O O O Hf O O O Hf Hf Hf O O Y Y O O O O O O O Y O O Y O Y Nb O O Y Nb", "tags": "0011100001111100010101111001100101010111011010111111001101100000000000111122222221121211112122221211111121212222222221211112222111221212111121111111111111111111111111", "positions_angstrom": [[10.264, 2.8, 5.676], [2.263, 7.018, 7.22], [5.408, 5.054, 12.449], [8.031, 1.931, 11.173], [3.807, 6.726, 11.093], [3.798, 2.827, 8.465], [10.419, 5.594, 7.716], [8.931, 3.667, 6.184], [3.517, 6.931, 6.217], [2.075, 6.561, 15.284], [5.037, 1.546, 10.315], [3.873, 2.593, 10.026], [3.764, 7.004, 19.501], [5.317, 9.487, 10.893], [2.628, 7.058, 8.801], [5.298, 7.05, 8.041], [6.586, 6.3, 8.633], [0.132, 0.966, 14.349], [7.691, 7.498, 8.698], [8.904, 6.51, 10.853], [1.378, 5.684, 7.037], [9.4, 1.988, 14.056], [6.547, 7.811, 14.084], [9.2, 2.487, 10.184], [8.698, 1.668, 12.629], [4.754, 1.205, 6.524], [3.985, 2.627, 6.861], [7.407, 0.604, 10.5], [1.66, 2.603, 12.879], [5.816, 10.239, 8.494], [1.142, 0.468, 6.306], [7.185, 7.393, 12.63], [9.658, 3.0, 8.746], [0.691, 0.337, 11.267], [2.437, 2.69, 6.312], [2.799, 0.153, 12.699], [10.167, 6.987, 8.492], [8.45, 6.416, 12.424], [3.995, 4.114, 10.574], [6.086, 6.512, 14.918], [7.506, 3.908, 5.398], [1.837, 8.478, 10.814], [5.889, 0.191, 10.053], [3.308, 9.922, 7.616], [6.299, 3.064, 13.878], [5.055, 7.336, 6.454], [0.684, 9.576, 10.244], [9.086, 7.505, 9.588], [6.11, 5.748, 10.073], [9.867, 3.546, 14.193], [9.703, 8.887, 10.183], [4.832, 5.413, 11.0], [1.452, 8.335, 6.712], [1.031, 9.946, 8.712], [2.285, 6.93, 10.37], [2.532, 1.925, 10.585], [5.306, 8.948, 6.23], [1.352, 5.839, 11.017], [7.997, 4.88, 12.705], [5.923, 6.235, 5.588], [10.247, 4.506, 8.898], [1.723, 9.815, 7.291], [6.281, 4.722, 6.16], [6.855, 5.044, 7.649], [4.933, 3.802, 6.232], [8.547, 2.899, 7.567], [9.44, 5.187, 6.494], [0.447, 2.175, 8.161], [0.943, 2.064, 6.591], [4.836, 10.209, 7.188], [1.898, 1.294, 11.93], [6.637, 3.993, 12.654], [1.668, 0.777, 16.35], [0.733, 3.072, 18.75], [0.7, 5.539, 24.114], [0.695, 7.981, 24.176], [9.449, 1.593, 23.753], [2.445, 5.588, 22.156], [4.195, 5.538, 24.113], [2.446, 0.341, 22.172], [2.446, 6.834, 23.745], [3.543, 0.59, 17.142], [5.837, 9.564, 18.539], [9.446, 8.313, 22.363], [3.98, 1.468, 15.371], [5.948, 1.593, 23.753], [0.661, -0.765, 20.489], [6.114, 5.63, 20.07], [5.361, 8.835, 13.859], [2.324, 0.365, 20.11], [5.943, 5.592, 22.155], [9.637, 4.379, 18.451], [0.699, 4.176, 22.638], [2.446, 3.059, 22.356], [7.697, 7.981, 24.178], [0.697, 2.738, 24.172], [8.198, 9.355, 20.068], [9.446, 6.837, 23.746], [4.369, 3.862, 16.433], [4.43, 1.903, 20.29], [8.878, 9.386, 17.158], [7.738, 6.824, 19.677], [7.642, 4.478, 20.568], [9.476, 0.475, 20.076], [4.197, 9.428, 22.654], [0.567, 6.782, 19.693], [9.449, 5.589, 22.159], [4.042, 8.081, 17.81], [7.698, 9.429, 22.656], [5.948, 3.064, 22.358], [7.698, 0.296, 24.131], [2.447, 1.591, 23.754], [0.697, 9.428, 22.654], [9.45, 3.059, 22.354], [7.7, 4.175, 22.635], [0.7, 0.294, 24.13], [4.195, 7.979, 24.174], [9.471, 5.624, 20.004], [4.198, 0.293, 24.129], [2.389, 4.409, 18.628], [5.762, 4.551, 18.476], [0.638, 4.355, 20.541], [4.255, -0.624, 20.635], [5.948, 8.317, 22.366], [7.7, 2.738, 24.168], [5.947, 0.345, 22.172], [5.946, 6.835, 23.745], [2.089, 5.106, 14.481], [5.713, 5.377, 16.513], [4.235, 4.529, 20.517], [4.196, 4.175, 22.637], [2.446, 8.314, 22.363], [7.433, 1.276, 20.05], [9.448, 0.34, 22.173], [0.658, 3.196, 16.648], [7.695, 5.541, 24.109], [2.33, 7.741, 14.185], [2.263, 5.833, 20.062], [0.685, 1.729, 20.307], [8.65, 6.841, 17.077], [4.196, 2.736, 24.17], [7.532, 8.398, 18.406], [4.156, 3.337, 18.795], [10.09, 0.54, 16.387], [9.877, 1.307, 18.232], [7.257, 4.204, 16.261], [2.174, 9.871, 14.695], [6.125, 2.29, 15.79], [2.564, 1.864, 18.542], [5.881, 7.138, 17.707], [5.228, 1.572, 17.957], [0.291, 9.199, 15.644], [3.127, 6.697, 16.551], [3.783, 9.344, 16.207], [8.501, 1.61, 15.429], [2.314, 2.936, 15.19], [9.715, 6.564, 13.447], [6.902, 3.077, 11.33], [0.648, 4.839, 12.801], [2.862, 9.682, 18.542], [4.004, 8.77, 12.256], [9.447, 7.888, 15.769], [7.912, 8.425, 14.808], [0.47, 6.537, 15.849], [9.462, 4.57, 16.265], [5.718, 0.576, 19.913]]}, "run_times": ["melt and quench of 2 cells with the learned potential PET-MAD, 64 runs (166 atoms): 2,129 to 5,341 s each on 4 vCPUs (AMD EPYC, Intel Xeon).", "r²SCAN relaxation, 128 runs (166 atoms): 112 to 781 s each on 16 vCPUs (AMD EPYC, Intel Xeon).", "HSE06 single point, 4 runs (166 atoms): 390 to 720 s each on 16 vCPUs (AMD EPYC, Intel Xeon)."]}